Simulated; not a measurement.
{"formula": "Nb3PoBr7", "space_group": "P3m1", "property": "spin–orbit splittings at the band edges", "method": {"name": "r²SCAN with spin–orbit coupling", "program": "dft", "known_error": "In our tests on 11 semiconductors with no atom heavier than tellurium, r²SCAN's split-off energies were typically 5% under the measured ones (in Carrier and Wei, arXiv:cond-mat/0403409), while its gaps are usually too narrow, and its spin splittings have had only one test against measurement (Sakano et al., arXiv:1205.3005)."}, "notes": ["The bands, and so the gap, were made self-consistent with spin–orbit coupling, with no atom moved.", "Coordinates of k are in the reciprocal axes of the conventional cell.", "The remaining notes are on the crystal's structure and ground state.", "Nearly all the compounds of Po from which the hull is built are copies of like elements' compounds, so a missing competing phase is likelier than usual."], "caution": "Some of these results are doubtful; see the notes after them.", "values": {"r²SCAN_gap_without_the_coupling_eV": 0.81, "r²SCAN_gap_with_the_coupling_eV": 0.75, "valence_top_at": "near k = (0.44, 0.12, 0)", "conduction_bottom_at": "near k = (0.46, 0, 0.01)", "valence_spin_splitting_meV": 49, "valence_spin_splitting_coefficient_α_eV_Å": 0.22, "conduction_spin_splitting_meV": 6, "conduction_spin_splitting_coefficient_α_eV_Å": 0.09}, "structure": {"cell": {"a": 7.199, "c": 6.854}, "sites": [["Nb", "3d", 0.1366, 0.8634, 0], ["Po", "1a", 0, 0, 0.3213], ["Br", "1b", "1/3", "2/3", 0.7891], ["Br", "3d", 0.5006, 0.4994, 0.2057], ["Br", "3d", 0.8311, 0.1689, 0.7548]], "relaxed_in": "r²SCAN+rVV10", "starting_structure": "a guess, made by putting other elements into another crystal's structure, with its cell estimated from like compounds, by learned potentials and a fit to DFT's volumes"}, "ground_state": {"method": "r²SCAN+rVV10", "program": "dft", "energy_above_hull_meV_per_atom": 11, "magnetic_order": "none"}, "notes_on_the_results": {"notes": ["r²SCAN's gap with the coupling, 0.75 eV, is well under HSE06's with spin–orbit coupling, 1.34, which can make the spin splittings many times too large.", "Without the coupling, neither edge is a threefold level that lies clear of the other bands, so no split-off energy is given.", "Spins at the valence edge: the band's two branches lie 49 meV apart. The edge lies 0.109 Å⁻¹ from M, where time reversal makes them meet, and 12 meV higher than the band there. Near M they part by 2αk, with a linear coefficient α of 0.22 eV Å along [0 1 0], 0.07 roughly along [1 0 −3], and next to nothing at right angles to both. The spins keep mostly to one axis, along [0 0 1]. Their component along it makes up 96% of their squared length, with each direction of k weighted by its splitting squared. But the spin–orbit field that splits the branches keeps less to one axis than the spins do, since they follow it more fully along some axes than along others. The field's share, which is the largest α² over the sum of α² along α's three principal axes, is 92%, and counts as the overall share. Rashba's pattern makes up 30% of the spins' squared length, with the same weights.", "Spins at the conduction edge: the band's two branches lie 6.0 meV apart. The edge lies 0.043 Å⁻¹ from M, where time reversal makes them meet, and 1.4 meV lower than the band there. Near M they part by 2αk, with a linear coefficient α of 0.09 eV Å roughly along [2 1 −2], under 0.05 along [0 1 0], and next to nothing at right angles to both. The spins mix Rashba's pattern with Dresselhaus's. Their component along any one axis makes up at most 86% of their squared length, with each direction of k weighted by its splitting squared. The points that are equivalent to it, or nearly, have other axes, and over them all the share is 43%. Rashba's pattern makes up 78% of the spins' squared length, with the same weights.", "The remaining notes are on the crystal's structure and ground state.", "The crystal lies 11 meV per atom above another structure of this formula, one built by analogy with a form of Nb₃TeCl₇, in space group P-3m1.", "Spin–orbit coupling narrows the gap in r²SCAN+rVV10 little, if at all. In our tests on such compounds of Pb, Bi or Po, that gap was typically 20 to 30% narrower than HSE06's, which may itself be too wide."]}, "run_times": {"this_property": ["r²SCAN single point, 2 runs (11 atoms): 13 s (48 k-points) and 23 s (144 k-points) on 4 vCPUs (AMD EPYC).", "r²SCAN single point with band energies (11 atoms, 5×5×5 k-mesh, bands at 74 k-points): 15 s on 16 vCPUs (AMD EPYC).", "r²SCAN single point with band energies (11 atoms, 5×5×5 k-mesh, bands at 18 k-points): 21 s on 4 vCPUs (AMD EPYC).", "r²SCAN+SOC single point with band energies (11 atoms, 4×4×4 k-mesh, with a search for the band edges over many further k-points): 2.7 min on 16 vCPUs (AMD EPYC).", "Together these used 50 vCPU-minutes."]}}